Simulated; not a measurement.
{"formula": "Mg2Ni5ZnB2", "space_group": "P4/mbm", "property": "relaxed structure and formation energy", "method": {"name": "r²SCAN", "program": "dft", "known_error": "On alloys and other crystals with few anions or none in our tests, it missed measured formation enthalpies by 0.05 eV per atom and volumes by 1.5% on average. Its competing phases and elements may have used any of our builds. Put on one zero, their energies agreed within 0.13 meV per atom in nine of ten, but about one magnetic run in fifty ended in another state."}, "notes": ["A learned potential took the relaxation's first steps, and DFT finished it. No distortion of lower symmetry was looked for, except any that an order of spins or orbitals brings, so the crystal may be unstable against one.", "The hull is built from a list of measured and predicted phases of these elements, in the same method. Most of those were relaxed by a learned potential and then loosely by DFT, which in a few left the potential's cell as it was.", "In our tests the cohesive energies of 22 transition metals missed by 0.4 eV per atom on average, and a compound carries its elements' errors in proportion.", "The states at the Fermi level are averaged over about 0.1 eV.", "A label such as Ni1 counts that element's sites, in the structure's order.", "Our list of phases has no other structure of this formula, so none was compared."], "values": {"formation_energy_eV_per_atom": -0.331, "energy_above_hull_meV_per_atom": 0, "cohesive_energy_eV_per_atom": 4.39, "band_gap_eV": 0.0, "states_at_fermi_level_per_eV_per_atom": 0.42, "unenhanced_sommerfeld_coefficient_mJ_per_K2_per_mol_of_atoms": 0.99, "density_g_per_cm3": 6.57, "volume_Å3_per_atom": 10.84, "magnetic_order": "none", "dimensions_of_bonding": 3, "is_polar": false, "nearest_neighbours_Å": {"Ni–B": 2.03, "Mg–B": 2.46, "Ni–Zn": 2.48}, "neighbours": {"Mg": "3 B (1 at 2.46 and 2 at 2.61 Å), 10 Ni (2 at 2.60, 4 at 2.66 and 4 at 2.72 Å) and 2 Mg at 2.91 Å", "Ni1": "4 B at 2.08 Å, 4 Ni at 2.47 Å and 4 Mg at 2.60 Å", "Ni2": "2 B at 2.03 Å (92° apart), 2 Ni at 2.47 and 2.53 Å, 2 Zn at 2.48 Å and 4 Mg (2 at 2.66 and 2 at 2.72 Å)", "Zn": "8 Ni at 2.48 Å [cube]", "B": "6 Ni (4 at 2.03 and 2 at 2.08 Å) and 3 Mg (1 at 2.46 and 2 at 2.61 Å)"}, "shortest_distances_of_other_pairs_Å": {"Zn–Zn": 2.91, "Mg–Zn": 3.18}, "lowest_mixture_of_other_formulas": [{"formula": "MgNi3B2", "space_group": "P6_422", "share_of_atoms": 0.45, "formation_energy_eV_per_atom": -0.393, "structure_is_from": "the Materials Project"}, {"formula": "Mg3Ni7B2", "space_group": "R-3m", "share_of_atoms": 0.3, "formation_energy_eV_per_atom": -0.296, "structure_is_by_analogy": true}, {"formula": "MgNiZn", "space_group": "Imma", "share_of_atoms": 0.15, "formation_energy_eV_per_atom": -0.257, "structure_is_by_analogy": true}, {"formula": "NiZn", "space_group": "P4/mmm", "share_of_atoms": 0.1, "formation_energy_eV_per_atom": -0.254, "structure_is_from": "the Materials Project"}], "energy_above_that_mixture_meV_per_atom": -1}, "structure": {"cell": {"a": 8.625, "c": 2.913}, "sites": [["Mg", "4g", 0.1763, 0.6763, 0], ["Ni", "2c", 0, 0.5, 0.5], ["Ni", "8j", 0.0701, 0.2226, 0.5], ["Zn", "2a", 0, 0, 0], ["B", "4g", 0.3782, 0.8782, 0]], "relaxed_in": "r²SCAN", "before_relaxation": {"source": "a calculated one from the Alexandria database", "space_group": "P4/mbm", "cell": {"a": 8.776, "c": 2.909}, "sites": [["Mg", "4g", 0.1768, 0.6768, 0], ["Ni", "2c", 0, 0.5, 0.5], ["Ni", "8j", 0.0695, 0.2236, 0.5], ["Zn", "2a", 0, 0, 0], ["B", "4g", 0.3787, 0.8787, 0]]}}, "notes_on_the_results": {"notes": ["The formation energy is relative to hcp Mg, ferromagnetic fcc Ni, hcp Zn and α-rhombohedral B.", "The relaxed crystal is itself among the listed phases, one from Alexandria.", "No lower state came from starting with parallel or opposed spins."]}, "run_times": {"relaxation_and_ground_state": ["The learned potential PET-OMat, first guess at the structure, which DFT may not use (20 atoms): 10 s on 4 vCPUs (AMD EPYC).", "r²SCAN single point, 7 runs (20 atoms): from 12 s (144 k-points, light settings) to 46 s (384 k-points) on 4 vCPUs (Intel Xeon), summing to 3.8 min.", "r²SCAN single point, 5 runs (spin-polarised, light settings): from 11 s to 31 s (both of those: 20 atoms, 144 k-points) on 16 vCPUs, summing to 87 s.", "r²SCAN relaxation, 2 runs (20 atoms): 12 s (162 k-points, 6 steps) and 16 s (384 k-points, 5 steps) on 16 vCPUs (AMD EPYC).", "r²SCAN single point with band energies (20 atoms, 224 k-points, bands at 125 k-points): 15 s on 16 vCPUs (AMD EPYC).", "Together these used 50 vCPU-minutes."]}}